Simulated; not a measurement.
{"formula": "NbS2Cl2", "space_group": "C2/m", "property": "an insulator's gap by self-consistent GW, the same whatever the starting functional", "method": {"name": "QSGW, starting from the crystal as relaxed in r²SCAN+rVV10", "program": "VASP 6.6.1; our DFT code", "as_run": ["QSGW, by VASP on top of our DFT code's G₀W₀, on the structure that r²SCAN+rVV10 relaxed in our DFT code, without spin–orbit coupling or phonons. Starting from HSE06, the levels and orbitals are iterated in both G and the screening."], "by_quantity": ["band gap, least direct gap: QSGW"], "in_general": "Quasiparticle self-consistent GW iterates the levels and orbitals until they reproduce themselves, so it doesn't depend on the starting functional. Its screening lacks the attraction between electrons and holes and is too weak, so its gaps were 0.55 eV wider than measured ones on average over 154 crystals (Großmann and colleagues, 2025). Spin–orbit coupling and phonons, which both narrow gaps, are left out. Our DFT code calculates the first step and VASP the further cycles. Our own scripts extrapolate the first step in plane waves and k-points, add the cycles' change, corrected for their coarse mesh, and interpolate onto denser bands."}, "notes": ["QSGW, by VASP on top of our DFT code's G₀W₀, on the structure that r²SCAN+rVV10 relaxed in our DFT code, without spin–orbit coupling or phonons. Starting from HSE06, the levels and orbitals are iterated in both G and the screening."], "values": {"band_gap_by_QSGW_in_eV": 3.38, "least_direct_gap_by_QSGW_in_eV": 3.38}, "structure": {"cell": {"a": 6.258, "b": 11.107, "c": 6.666, "beta": 110.84}, "sites": [["Nb", "4g", 0, 0.129, 0], ["S", "4i", 0.1513, 0, 0.326], ["S", "4i", 0.3448, 0, 0.1413], ["Cl", "8j", 0.2235, 0.2075, 0.769]], "relaxed_in": "r²SCAN+rVV10", "starting_structure": "a measured one from the Crystallography Open Database"}, "notes_on_the_results": {"notes": ["Band gap by QSGW: 3.38 eV, direct, at the zone-boundary point k = (0, 1, 0.5). Here k is in the reciprocal axes of the conventional cell.", "Between the two edge states HSE06 gives a gap of 2.40 eV, one step of GW from it gives 3.14 and QSGW gives 3.38."], "on_the_method": {"caveats": ["The numerical error is about ±0.25 eV, its largest part from the last cycles' scatter."], "uncertainty_of_the_calculation": {"band gap": "0.25 eV"}}}, "run_times": {"this_calculation": ["Our DFT code, G₀W₀@HSE06 quasiparticle energies with their ground state (10 atoms, 12 k-points, 531 bands, 100 eV screening cutoff): 80 s on 4 vCPUs (AMD EPYC).", "Our DFT code, G₀W₀@HSE06 quasiparticle energies with their ground state (10 atoms, 3×3×3 k-mesh, 531 bands, 100 eV screening cutoff): 20 s on 16 vCPUs (AMD EPYC).", "Our DFT code, G₀W₀@r²SCAN quasiparticle energies with their ground state, 3 runs (10 atoms, 3 k-points): from 13 s (531 bands, 100 eV screening cutoff) to 36 s (1,081 bands, 165 eV screening cutoff) on 4 vCPUs (AMD EPYC), summing to 70 s.", "Our DFT code, G₀W₀@r²SCAN quasiparticle energies with their ground state (10 atoms, 3 k-points, 2,100 bands, 260 eV screening cutoff): 15 s on 16 vCPUs (AMD EPYC).", "Our DFT code, r²SCAN+rVV10 single point with band energies (10 atoms, 45 k-points, bands at 11 k-points): 8 s on 4 vCPUs (AMD EPYC)."]}}